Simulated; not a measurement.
{"formula": "Mg3TiTa3N8", "space_group": "R-3m", "property": "optical response and colour of a metal", "method": {"name": "r²SCAN", "program": "dft", "known_error": "In our tests on 21 metals, its reflectance near 633 nm missed the measured one by 4 percentage points in the median, but by 19 to 28 in copper, TiN and AuAl₂, and in an earlier test by 38 in VN."}, "notes": ["The spectrum is that of independent particles, without local fields or spin–orbit coupling. The free electrons' damping isn't calculated, but taken as 0.1 eV. The transitions between bands are smeared by 0.1 eV, and their lifetimes, which would smooth peaks and dips, are left out.", "A reflectance is a flat surface's at normal incidence, and the colour is that of its mirror reflection in daylight. They and ε are means over polarisations. The film is free-standing and has that mean ε, and the sunlight is AM1.5G. The sphere is far smaller than the wavelength, and a value for a range is a mean over photon energy.", "The lowest plasmon is taken as the first energy at which ε₁ rises through zero with an ε₂ under 2, or under 5 if that zero is sharp. The strongest peak of energy loss can lie far higher."], "values": {"unscreened_plasma_energy_of_free_electrons_eV": 3.16, "least_unscreened_plasma_energy_over_polarisations_eV": 2.61, "polarisation_of_plasmon_and_onset": "across c", "lowest_plasmon_eV": 1.21, "interband_onset_eV": null, "width_of_clear_window_above_plasmon_eV": 0.94, "reflectance_percent": {"450 nm": 35, "550 nm": 29, "633 nm": 23, "650 nm": 22}, "permittivity_at_633_nm": {"ε1": 8.1, "ε2": 0.4}, "interband_ε2": {"0.5 eV": 4.3, "0.75 eV": 1.6, "1 eV": 1.9, "1.25 eV": 0.45, "1.5 eV": 0.13, "2 eV": 0.29, "3 eV": 11, "5 eV": 4.3}, "colour_CIELAB": {"L*": 60, "a*": -4, "b*": -9, "C*": 10}, "sunlight_absorbed_by_an_opaque_piece_percent": 68, "daylight_through_a_10_nm_film_percent": 66, "width_of_hyperbolic_range_eV": 0.0, "absorption_of_a_small_sphere_in_water_um2_per_um3": {"400 to 700 nm": 4.7, "700 to 1350 nm": 9.6}, "mean_interband_ε2_from_800_to_2500_nm": 1.4}, "structure": {"cell": {"a": 6.097, "c": 15.228}, "sites": [["Mg", "9d", 0.5, 0, 0.5], ["Ti", "3a", 0, 0, 0], ["Ta", "9e", 0.5, 0, 0], ["N", "6c", 0, 0, 0.2526], ["N", "18h", 0.1639, 0.8361, 0.0739]], "relaxed_in": "r²SCAN", "starting_structure": "a calculated one from the Alexandria database"}, "ground_state": {"method": "r²SCAN", "program": "dft", "energy_above_hull_meV_per_atom": 90, "magnetic_order": "none"}, "notes_on_the_results": {"notes": ["The free electrons' plasma energy is 3.16 eV (3.4 across c and 2.6 along c). The plasmon is given for light polarised across c, where the crystal conducts best. With the transitions between bands, the lowest plasmon lies at 1.21 eV, where that polarisation's ε₁ rises through zero and ε₂, with the free electrons' part, is 1.3. By axis, the lowest plasmons are: 1.21 eV across c and 1.09 eV along c.", "Up to 8 eV, the mean ε₂ of the transitions between bands has a local peak of 11 at 3.1 eV. For light polarised across c, the ε₂ of the transitions between bands is already over 1 at 0.3 eV, the lowest energy that is looked at, so no onset is given. But it falls under 1 higher up. Counting only energies below 5 eV, it stays there longest from 1.14 eV, and that stretch ends at 2.15 eV. It stays under 1 from the plasmon up to 2.15 eV, which is a clear window of 0.94 eV.", "At 633 nm, depending on the polarisation, it reflects 25% across c and 17% along c, a contrast of 8 points.", "Between 0.5 and 5 eV, a small sphere of it in water absorbs with its most prominent peak at 1.07 eV, where its cross-section for each volume is 35 μm² per μm³ and ε is −3.0 + 2.4i for the polarisation that absorbs most. The sphere's plasmon needs ε₁ near −3.5 and a small ε₂.", "From 1.10 eV to 1.20 eV, ε₁ is negative for one polarisation and positive for another. But to count as hyperbolic it has to be larger in size than ε₂ in both, and no such range is 0.05 eV wide. Within that stretch it comes nearest at 1.15 eV, where ε is −1.1 + 1.7i across c and 0.67 + 0.96i along c.", "The remaining notes are on the crystal's structure and ground state.", "The ground state's Fermi level lies about 1.0 eV above a gap of about 0.5 eV, with 1 electron between them for every 15 atoms."]}, "run_times": {"this_property": ["r²SCAN single point with independent-particle optics (15 atoms, 7×7×7 k-mesh, 138 bands, k·p interpolation between the k-points): 76 s on 4 vCPUs (AMD EPYC)."]}}